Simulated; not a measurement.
{"formula": "Rb2In4O7", "space_group": "P-31m", "property": "orbital make-up of the electronic states", "method": {"name": "r²SCAN, with Löwdin's projections of the states", "program": "our DFT code", "known_error": "In our tests on 61 crystals, our DFT code and VASP agreed within 0.05 eV on a centre and 1 point on a share nine times in ten, but another choice of orbitals often changes a share by 10 to 60% of itself, and typically moves a centre by 0.1 eV, or by 0.3 for an early metal's d and 0.7 for a metal's p."}, "notes": ["Our DFT code projects the states on free atoms' orbitals, made orthogonal by Löwdin's method, and our own script averages over energy, so counts and shares are approximate.", "A shell's centre is the mean energy of the middle 80% of its filled states, over all its element's atoms, and its marks are the means around their 10% and 90% points. Its count includes its share of the bonds, so a formally empty shell has one too.", "What a shell has below the lowest energy that is counted, as in the 2s bands of N, O and F, is left out, so its count can be short.", "Energies are from the valence-band top, and states are counted down to −12 eV, or −17 for Rb 4p and In 5s. A shell may have gaps between its marks, so its centre is a mean and needn't be a level. Weight in a distant band can pull a mark far out, and the centre too.", "The shares of the highest filled and the lowest empty state are means over any states that are degenerate with them. Those within 0.3 eV can differ, since a flatter band nearby can outweigh that state.", "These states are calculated without spin–orbit coupling, which would split In 5p and Rb 4p.", "The remaining notes are on the crystal's structure and ground state.", "The gap of an oxide of Zn, Cd, In or tetravalent Sn in r²SCAN is often half the real one."], "caution": "Some of these results are doubtful; see the notes after them.", "structure": {"cell": {"a": 5.65, "c": 7.364}, "sites": [["Rb", "2c", "1/3", "2/3", 0], ["In", "2d", "1/3", "2/3", 0.5], ["In", "2e", 0, 0, 0.2758], ["O", "1a", 0, 0, 0], ["O", "6k", 0.358, 0, 0.3348]], "relaxed_in": "r²SCAN", "starting_structure": "a calculated one from the Materials Project"}, "values": {"filled_shells": {"Rb 4p": {"electrons_per_atom": 5.9, "centre_eV": -9.62, "lower_mark_eV": -10.4, "upper_mark_eV": -9.1}, "In 5s": {"electrons_per_atom": 0.6, "centre_eV": -4.19, "lower_mark_eV": -5.2, "upper_mark_eV": -2.6}, "In 5p": {"electrons_per_atom": 0.8, "centre_eV": -2.41, "lower_mark_eV": -5.6, "upper_mark_eV": -1.0}, "O 2p": {"electrons_per_atom": 5.0, "centre_eV": -1.41, "lower_mark_eV": -3.9, "upper_mark_eV": -0.2}}, "shares_within_0.3_eV_of_the_valence_band_top_percent": {"O 2p": 95, "In 5p": 1, "the rest": 5}, "shares_within_0.3_eV_of_the_conduction_band_bottom_percent": {"In 5s": 32, "O 2p": 18, "In 5p": 2, "the rest": 48}, "shares_of_the_highest_filled_state_percent": {"O 2p": 94, "the rest": 6}, "shares_of_the_lowest_empty_state_percent": {"In 5s": 33, "O 2p": 13, "In 5p": 1, "the rest": 53}}, "ground_state": {"method": "r²SCAN", "program": "our DFT code", "energy_above_hull_meV_per_atom": 13, "magnetic_order": "none"}, "notes_on_the_results": {"notes": ["The highest energy at which Rb 4p holds most of the states is −8.91 eV, and the next band begins 3.60 eV above that.", "The rest of the states lies in shells that aren't named, such as most elements' outer s, or in no orbital, as between the atoms. At the conduction-band bottom it is so large that the named shells are a poor description. Most metals' empty p shells aren't projected on, so their neighbours' counts and shares take in part of that weight."]}, "run_times": {"this_property": ["Our DFT code, r²SCAN single point with density of states (13 atoms, 100 k-points, 1,152-point k-mesh for the density of states): 9 s on 16 vCPUs (AMD EPYC)."]}}